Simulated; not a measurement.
{"material": "amorphous Ga₃₀Zn₂₉In₂₁Al₂₀ oxide", "family": "amorphous oxide semiconductors", "design": {"base": "In", "second": "Al", "second_percent": 20, "third": "Zn", "third_percent": 29, "fourth": "Ga", "fourth_percent": 30}, "nominal_atomic_percent": {"Al": 8.49, "Ga": 12.74, "In": 8.92, "O": 57.54, "Zn": 12.31}, "method": "The learned potential PET-MAD-S 1.6 cooled 6 melts of about 99 atoms (starting temperature 3000 to 3600 K) at 65 to 79 K/ps, with its pressure corrected to DFT's, to 45% of their starting temperature, and then to 300 K in a few ps. r²SCAN+rVV10 then relaxed each glass's atoms and volume at 0 K. Springs kept the hot anions from pairing. So fast a quench leaves more disorder than a real glass has, and the composition may really crystallise or unmix. VASP then calculated the cells in r²SCAN+rVV10 at one k-point, without spin. A cell counts as relaxed if no force is over 0.15 eV/Å. A learned potential proposes how the ions follow a strain or a field, and directions in which it slides are pinned. That can leave one cell's modulus a fifth too high. The moduli are Voigt's averages, an upper bound. Neighbours are counted within 1.32 times the cation's usual distance to its three nearest anions, and their means are over the cations. The mean bond length averages each kind of bond's median. The formation energy is from the elements' crystals and molecules, whose runs had their own cutoff and k-meshes, with no correction. The electrons' responses are plain r²SCAN's. ε∞ is from our DFT code, by perturbation theory on a 3×3×3 mesh, with the cells as VASP had relaxed them. The ions' part of κ is VASP's, with Born charges from a finite field at one k-point. The spectrum is VASP's, of independent electrons on a 3×3×3 mesh, with the empty bands raised by HSE06's shift. Tauc's line is fitted where α is 30,000 to 200,000 per cm, and no gap is given where it ends well below the cells' lowest transitions. The index is at 633 nm, from our DFT code's ε∞, with that spectrum's dispersion.", "check_against_measurements": {"summary": "Against measurements on dense films and bulk glasses of oxides and oxynitrides, this method's mean error, and its root-mean-square error in a change, were: density 1% low and 5% (45 cases); Young's modulus 18% low and 21% (29 cases); index 1% high and 3% (34 cases); dielectric constant κ 3% low and 37% (76 cases); Tauc gap 13% low and 23% (31 cases, and 1 with no value). Over amorphous materials of all sorts, they were 1% high and 2% for 50 bond lengths, and 1% high and 13% for 53 coordination numbers. No formation energy or thermal conductivity was compared. Those cases had ε∞ from VASP's finite field at one k-point, so the index and κ with our DFT code's ε∞ haven't been compared with measurements.", "properties": {"density": {"bar": "met", "least_change_taken_as_resolved": "12%"}, "Young's modulus": {"bar": "missed, with an error in a change of 21% (23% among films), against a bar of 11% and 64% for predicting no change", "least_change_taken_as_resolved": "26%"}, "refractive index": {"bar": "missed, with an error in a change of 4.1% among films, against a bar of 3.5% and 19% for predicting no change", "least_change_taken_as_resolved": "7%"}, "dielectric constant κ": {"bar": "missed, with an error in a change of 37% (45% among films), against a bar of 15% and 90% for predicting no change", "least_change_taken_as_resolved": "57%"}, "mean bond length": {"bar": "missed, with an error in a change of 2.7% among films, against a bar of 2% and 22% for predicting no change", "least_change_taken_as_resolved": "4%"}, "mean coordination number": {"bar": "missed, with an error in a change of 13% (15% among films), against a bar of 10% and 69% for predicting no change", "least_change_taken_as_resolved": "17%"}}}, "density_g_per_cm3": {"mean": 5.251, "standard_error": 0.046, "cells": 6}, "youngs_modulus_gpa": {"mean": 103.966, "standard_error": 3.043, "cells": 6}, "refractive_index": {"mean": 1.958, "standard_error": 0.007, "cells": 4}, "static_dielectric_constant": {"mean": 12.507, "standard_error": 0.659, "cells": 4}, "mean_coordination": {"mean": 4.648, "standard_error": 0.055, "cells": 6}, "mean_bond_length_angstrom": {"mean": 1.964, "standard_error": 0.003, "cells": 6}, "formation_energy_ev_per_atom": {"mean": -2.086, "standard_error": 0.008, "cells": 6}, "reuss_lower_bound_on_youngs_modulus_gpa": 95.572, "neighbours": {"Al": {"O": {"number": 4.294, "median_distance_angstrom": 1.784}}, "Ga": {"O": {"number": 4.474, "median_distance_angstrom": 1.881}}, "In": {"O": {"number": 5.547, "median_distance_angstrom": 2.143}}, "O": {"Al": {"number": 0.638, "median_distance_angstrom": 1.784}, "Ga": {"number": 0.991, "median_distance_angstrom": 1.881}, "In": {"number": 0.857, "median_distance_angstrom": 2.143}, "Zn": {"number": 0.942, "median_distance_angstrom": 2.011}}, "Zn": {"O": {"number": 4.425, "median_distance_angstrom": 2.011}}}, "notes_on_the_results": {"remarks": ["HSE06's highest filled and lowest empty levels at Γ, which may be a defect's, lie 3.05, 2.84, 3.08, 2.92 eV apart in the cells. It puts the six levels on each side of the gap 1.23 eV further apart, on average, than r²SCAN does.", "No Tauc gap is given, since the fitted line ends below the cells' lowest transitions.", "The cells' own indices are 1.943, 1.949, 1.974, 1.967, and those cells' mean density is 5.290 g/cm³."]}, "run_times": ["r²SCAN response to a field in our DFT code, 4 runs (99 to 101 atoms): 25 to 26 s each on one H100."]}